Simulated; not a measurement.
{"material": "amorphous Co₄₅B₂₇Y₁₈Fe₁₀", "nominal_atomic_percent": {"B": 27.0, "Co": 45.0, "Fe": 10.0, "Y": 18.0}, "how_its_cells_were_made": "The learned potential PET-OMat-S 1.0 cooled 4 melts of about 100 atoms (starting temperature 3100 to 3300 K) at 86 to 90 K/ps, with its pressure corrected to DFT's, to 45% of their starting temperature, and then to 300 K in a few ps. VASP, in r²SCAN at one k-point, with collinear spin from a ferromagnetic start, then relaxed each glass's atoms and volume at 0 K. So fast a quench leaves more disorder than a real glass has, and the composition may really crystallise or unmix.", "cell": "Number 4 of 4. One cell's values scatter about the glass's.", "atoms_in_the_cell": {"B": 27, "Co": 45, "Fe": 10, "Y": 18}, "structure": {"method": "A learned potential's quench, relaxed in r²SCAN by VASP.", "cubic_cell_side_angstrom": 10.789, "positions_angstrom": {"B": [[9.23, 7.17, 1.25], [3.13, 4.16, 7.01], [2.27, 3.53, 10.09], [1.53, 5.65, 4.5], [9.99, 8.95, 7.03], [5.05, 5.18, 5.42], [4.09, 2.77, 4.55], [0.83, 10.08, 1.04], [3.76, 1.49, 2.0], [5.61, 6.89, 8.08], [4.75, 9.17, 2.16], [9.91, 3.17, 3.92], [2.44, 10.24, 9.34], [5.82, 10.36, 2.93], [6.96, 5.24, 3.0], [8.53, 5.36, 7.85], [7.73, 0.66, 5.79], [8.5, 3.86, 0.14], [9.76, 4.55, 2.96], [7.56, 7.89, 5.16], [6.3, 10.57, 9.58], [4.1, 8.52, 0.65], [3.47, 0.84, 9.64], [10.42, 9.08, 3.62], [4.23, 0.97, 5.0], [0.6, 7.82, 6.43], [9.31, 8.56, 2.24]], "Co": [[3.17, 4.48, 5.0], [7.32, 3.2, 9.15], [7.84, 9.57, 6.44], [1.03, 7.68, 4.42], [8.06, 7.34, 7.26], [0.02, 1.46, 3.8], [5.04, 7.41, 10.05], [9.95, 10.49, 2.09], [3.76, 10.47, 3.37], [7.09, 0.57, 7.88], [5.46, 1.61, 9.52], [2.83, 8.43, 2.22], [6.39, 8.77, 8.62], [1.39, 10.18, 2.99], [3.14, 2.13, 6.23], [2.12, 6.08, 2.59], [6.52, 6.18, 4.7], [3.61, 2.28, 0.2], [8.44, 5.28, 1.7], [9.36, 3.02, 1.79], [1.68, 6.02, 6.46], [1.83, 0.85, 8.09], [7.99, 3.92, 3.95], [5.13, 1.63, 3.37], [8.69, 9.33, 8.83], [9.61, 10.69, 4.94], [5.87, 7.99, 6.37], [6.0, 10.65, 5.0], [5.5, 4.14, 3.86], [1.81, 8.81, 10.58], [4.23, 5.8, 6.96], [0.73, 9.46, 8.24], [9.6, 8.27, 5.28], [6.04, 8.53, 3.79], [5.31, 0.41, 1.14], [8.14, 9.42, 3.71], [6.7, 5.46, 7.01], [3.45, 3.41, 2.7], [8.99, 2.2, 5.41], [8.38, 3.57, 7.05], [3.16, 2.59, 8.49], [4.47, 9.83, 9.96], [0.73, 2.56, 9.26], [0.43, 0.06, 10.07], [9.97, 8.85, 0.02]], "Fe": [[0.99, 4.05, 3.27], [1.85, 4.86, 8.62], [9.62, 3.9, 9.0], [2.37, 1.65, 3.88], [2.97, 10.57, 0.9], [8.0, 7.13, 3.14], [2.76, 6.79, 0.21], [0.57, 8.13, 1.83], [10.39, 6.48, 3.02], [2.91, 4.56, 0.88]], "Y": [[1.47, 10.3, 5.68], [3.67, 7.48, 4.8], [7.08, 9.05, 0.88], [1.05, 1.95, 1.22], [0.78, 3.26, 6.28], [2.97, 7.79, 8.2], [7.79, 1.29, 3.17], [0.18, 5.15, 0.51], [8.57, 1.18, 10.57], [9.75, 0.85, 7.64], [10.53, 6.93, 8.66], [6.11, 3.24, 1.19], [4.55, 10.58, 7.34], [5.92, 2.72, 6.32], [4.99, 6.4, 2.0], [7.59, 6.24, 10.01], [9.54, 5.62, 5.49], [4.71, 4.65, 9.28]]}}, "density": {"method": "The volume that VASP's r²SCAN gave after the learned potential's quench.", "known_error": "Against 31 measured amorphous metals it was 3% high on average, and its root-mean-square error in a change was 9%.", "g_per_cm3": 6.75}}